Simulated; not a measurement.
{"material": "amorphous Ge₈Te₆₀S₃₂", "nominal_atomic_percent": {"Ge": 8.0, "S": 32.0, "Te": 60.0}, "how_its_cells_were_made": "A learned potential (a NEP) cooled 6 melts of about 100 atoms (starting temperature 1200 K) at 0.7 K/ps, under 0.3 GPa, and another, PET-MAD, annealed them. VASP, in r²SCAN+rVV10 without spin, then relaxed each glass's atoms and volume at 0 K. The melts were cooled under a load, which was chosen to bring six trial glasses near their measured densities. So fast a quench leaves more disorder than a real glass has, and the composition may really crystallise or unmix.", "cell": "Number 5 of 6. One cell's values scatter about the glass's.", "atoms_in_the_cell": {"Ge": 8, "S": 32, "Te": 60}, "structure": {"method": "A learned potential's quench, last relaxed in r²SCAN+rVV10 by our DFT code.", "cubic_cell_side_angstrom": 14.894, "positions_angstrom": {"Ge": [[12.54, 2.33, 3.44], [9.74, 8.13, 14.42], [1.26, 2.44, 3.66], [13.61, 6.47, 8.98], [1.44, 4.47, 8.22], [11.37, 7.12, 6.4], [11.21, 5.38, 4.0], [8.86, 3.09, 3.89]], "S": [[11.72, 6.11, 10.05], [7.69, 3.8, 5.68], [9.41, 4.93, 2.76], [4.43, 5.21, 13.51], [10.71, 2.07, 4.74], [0.87, 10.93, 3.29], [2.07, 2.52, 7.33], [8.21, 5.83, 11.06], [7.79, 0.07, 5.35], [5.24, 2.2, 9.11], [0.48, 2.55, 1.53], [9.58, 7.89, 7.51], [12.45, 0.86, 1.76], [11.51, 7.08, 0.41], [14.51, 10.71, 10.15], [9.12, 9.86, 0.85], [7.92, 6.86, 14.7], [10.23, 8.84, 12.37], [12.99, 4.48, 3.02], [11.41, 7.59, 4.18], [5.06, 1.21, 13.9], [11.06, 4.93, 6.21], [14.12, 4.44, 8.17], [1.77, 4.52, 4.41], [12.99, 12.26, 7.45], [13.26, 7.91, 7.24], [2.21, 6.29, 7.09], [0.23, 7.3, 10.31], [4.4, 14.15, 2.07], [2.91, 1.12, 4.04], [11.45, 3.67, 14.78], [14.29, 1.57, 4.65]], "Te": [[4.92, 3.97, 11.46], [4.06, 4.65, 3.68], [4.74, 7.52, 12.56], [3.26, 0.76, 0.49], [10.88, 14.22, 12.33], [2.18, 11.76, 8.97], [1.43, 8.18, 14.37], [4.98, 4.09, 7.73], [13.2, 2.98, 13.14], [11.23, 1.38, 10.29], [9.92, 0.3, 8.13], [4.79, 12.96, 8.86], [14.71, 5.22, 13.64], [1.97, 3.95, 0.19], [0.2, 1.02, 7.78], [10.48, 10.16, 7.69], [8.57, 4.57, 9.06], [13.4, 13.63, 13.09], [12.43, 7.92, 11.72], [5.52, 12.61, 0.59], [6.3, 7.61, 3.94], [1.08, 2.24, 11.75], [7.73, 9.87, 4.41], [5.87, 7.87, 8.13], [4.94, 14.76, 11.84], [5.53, 2.64, 5.31], [3.19, 7.7, 8.81], [4.06, 14.41, 6.59], [8.94, 13.51, 1.59], [13.4, 12.71, 9.95], [1.46, 0.1, 10.07], [3.5, 10.74, 0.25], [14.07, 9.89, 13.61], [6.09, 13.38, 4.98], [13.89, 12.04, 2.34], [3.11, 6.72, 1.65], [12.74, 9.12, 1.05], [3.88, 8.83, 3.4], [7.81, 2.96, 13.53], [6.16, 10.47, 6.74], [2.6, 11.27, 12.59], [10.65, 11.92, 10.54], [12.15, 14.36, 6.67], [2.24, 4.73, 10.8], [10.45, 1.55, 0.56], [6.4, 3.79, 0.94], [7.71, 2.12, 9.84], [6.06, 8.46, 14.79], [11.78, 11.12, 3.94], [7.07, 1.69, 2.61], [2.34, 10.4, 6.6], [2.14, 12.5, 4.77], [4.93, 10.39, 11.24], [7.41, 13.63, 11.68], [8.2, 11.51, 8.48], [7.02, 11.05, 12.88], [10.47, 11.8, 0.15], [10.08, 13.2, 4.28], [9.72, 4.76, 12.7], [0.33, 7.58, 1.96]]}}, "density": {"method": "The volume that VASP's r²SCAN+rVV10 gave after the learned potential's quench.", "known_error": "It was about 4% under the measured density in 32 chalcogenide glasses and films.", "g_per_cm3": 4.66}, "thermal_conductivity": {"method": "Calculated by the harmonic theory of Allen and Feldman, in r²SCAN+rVV10 without spin, by our plane-wave PAW DFT code. That relaxed the cell's atoms again at its volume, to 0.003 eV/Å, and found its force constants by perturbation theory, at 300 eV and Γ. They were interpolated to 4×4×4 wavevectors, with the long-ranged forces of the Born charges. A mode's diffusivity sums its couplings to the others by the heat flux, and we gave that sum's delta function a Gaussian's standard deviation of 0.35 meV, which is four spacings of the lower half of the modes. The modes have Bose–Einstein statistics, and the structure is frozen at every temperature. Anharmonicity, the long free paths of sound waves, any electrons' heat and a film's interfaces are left out.", "known_error": "It usually reads low, and it failed its check on changes. For about 35 chalcogenide glasses and films at room temperature, it gave a median of about 0.75 of the measured value, and 0.6 to 1.15 for eight in ten. Most bulk selenides read about 0.7, as did Ge₂Sb₂Te₅, the best-measured film, while one laboratory's films and two Te-rich glasses mostly read high. It followed the changes among bulk Ge–Ga–Se glasses, but among like tellurides it did worse than assuming none. Other temperatures are unchecked, and many such glasses soften or crystallise below 600 K.", "cautions": ["Some of these results are doubtful; see the notes after them."], "at_300_k_w_per_m_k": 0.127, "along_x_y_and_z_at_300_k_w_per_m_k": [0.138, 0.12, 0.123], "by_temperature_w_per_m_k": {"100 K": 0.118, "150 K": 0.123, "200 K": 0.125, "250 K": 0.126, "300 K": 0.127, "400 K": 0.128, "500 K": 0.128, "600 K": 0.128}, "notes_on_the_results": {"cautions": ["In this cell, some interpolated modes away from Γ are imaginary, and are left out."]}}, "dielectric_response": {"method": "Perturbation theory in r²SCAN+rVV10 by our DFT code, on one shifted k-point, with the ions' part from the harmonic modes at Γ. One soft mode can dominate that part in a cell.", "known_error": "These weren't checked against measurements, and defect levels in a quenched cell's gap can inflate them. In 99 chalcogenide cells the electronic constant was a median 6% above that of a method in VASP, and the static one 9%. In this cell, the program warned that the k-points may be too few for this response.", "electronic_dielectric_constant": 12.7, "static_dielectric_constant": 25.4, "mean_born_charges_e": {"Ge": 3.1, "S": -1.78, "Te": 0.54}}, "run_times": ["r²SCAN+rVV10 relaxation, perturbation theory with a field and Allen–Feldman sums in our DFT code (100 atoms): 1,099 s on 16 vCPUs (AMD EPYC)."]}